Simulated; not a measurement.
{"formula": "CuSeO4", "space_group": "P2_1/m", "property": "refractive index and optical absorption", "method": {"name": "r²SCAN by independent particles, moved to HSE06's gap, without excitons, local fields, phonons or spin–orbit coupling", "program": "dft", "known_error": "We have no test on magnets, and in our tests on 54 other crystals with direct gaps over 1.2 eV, it missed the refractive index measured below the gap by 3% on average."}, "notes": ["The onsets share the error of HSE06's gap. In our tests on nine magnetic oxides of copper, HSE06's gap was always wider than the measured one, by 1.4 eV on average.", "The remaining notes are on the crystal's structure and ground state.", "r²SCAN binds monovalent Cu in oxides too weakly against divalent Cu and the metal, by about 0.1 eV for each Cu atom in our test against measurement. So it makes Cu₂O unstable against CuO and Cu, though the real one is stable.", "r²SCAN can choose the wrong magnetic order, or give one to a crystal that really has none."], "caution": "Some of these results are doubtful; see the notes after them.", "values": {"refractive_index_at_long_wavelengths": 1.9, "electronic_permittivity": 3.62, "refractive_index_at_589_nm": 1.95, "refractive_index_at_589_nm_by_polarisation": {"at 44° from a": 1.9, "along b": 1.95, "at 23° from c": 2.0}, "birefringence_at_long_wavelengths": 0.088, "birefringence_at_589_nm": 0.104, "abbe_number": 22, "onset_of_direct_absorption_at_1_per_μm_eV": 3.87, "onset_above_band_gap_eV": 0.06, "onset_of_direct_absorption_at_10_per_μm_eV": 3.93, "direct_absorption_at_589_nm_per_μm": 0, "efficiency_of_an_ideal_solar_cell_0.5_μm_thick_by_direct_absorption_percent": 0.1}, "structure": {"cell": {"a": 4.706, "b": 6.535, "c": 5.088, "beta": 110.8}, "sites": [["Cu", "2a", 0, 0, 0], ["Se", "2e", 0.3611, 0.25, 0.6696], ["O", "2e", 0.2841, 0.25, 0.331], ["O", "2e", 0.7467, 0.25, 0.8303], ["O", "4f", 0.2374, 0.0383, 0.7662]], "relaxed_in": "r²SCAN", "starting_structure": "a calculated one from the Materials Project"}, "ground_state": {"method": "r²SCAN", "program": "dft", "energy_above_hull_meV_per_atom": 13, "magnetic_order": "antiferromagnetic"}, "notes_on_the_results": {"notes": ["Every transition is moved up by 2.59 eV, which makes the least direct gap 3.86 eV, as in HSE06. The band gap in HSE06 is 3.81 eV, and without phonons nothing is absorbed between the two.", "The transition across r²SCAN's least direct gap is forbidden or nearly so: its Kane energy 2|p|²/m is under 0.01 eV. No transition at that point up to 3.0 eV higher has a mean Kane energy of 1 eV. But absorption is strong just above that gap, so the transition across the least direct gap doesn't describe the edge.", "The polarisations' onsets lie close together: their spread, from where one reaches 1 per μm to where all do, is 0.07 eV.", "Up to 11 eV, the mean ε₂, smoothed, has peaks of 2.6 at 4.1 eV, 2.5 at 4.6 eV, 1.7 at 5.8 eV and 2.6 at 7.6 eV.", "The shift exceeds the gap that it corrects, so the strength of the absorption near the edge is uncertain. Where that absorption is strong, the index is uncertain too, even at long wavelengths. In a magnet one shift for all transitions is crude, and those within an ion's own shell, which colour many such crystals, are missing. Local fields, which are strong in a molecule or a molecular ion, would lower the index most along its bonds, and can halve the birefringence.", "The remaining notes are on the crystal's structure and ground state.", "The crystal's relaxation began in space group Cmcm with 12 atoms in the primitive cell, and didn't keep that symmetry.", "The crystal lies 13 meV per atom above another structure of this formula, one from the Materials Project in space group Pnma.", "Without a U, the gap in r²SCAN of a compound with moments on an open d shell can be several times too narrow."]}, "run_times": {"this_property": ["HSE06 single point with band energies (24 atoms, 30 k-points, bands at 3 k-points, spin-polarised): 65 s on 16 vCPUs (AMD EPYC).", "r²SCAN single point with independent-particle optics, 2 runs (24 atoms, 400 k-points, spin-polarised): 63 s (1 k-point for the optics, 31 empty bands) and 16 min (66 empty bands) on 16 vCPUs (AMD EPYC).", "Together these used 4.7 vCPU-hours."]}}